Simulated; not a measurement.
{"formula": "Pb2Br3Cl", "space_group": "P3m1", "property": "electric field gradients and quadrupole couplings", "method": {"name": "r²SCAN+rVV10", "program": "dft", "known_error": "In our tests on 74 crystals, 83 quadrupole couplings of various elements lay typically 10% from the measured ones, and within 25% four times in five, though small ones can be far off."}, "notes": ["The gradients are for atoms at rest. Vzz is the tensor's principal value of largest size. A coupling is the size of eQVzz/h, for the isotope's tabulated quadrupole moment Q (Stone, IAEA, INDC(NDS)-0833, 2021). A site's number counts its element's sites in the structure's order.", "Spin–orbit coupling is left out, which can move the gradients at and beside Pb. In our tests it moved some heavy elements' by next to nothing, and Bi's in Bi₂Se₃ by over half.", "We haven't compared a gradient at Pb1, Pb2, Pb3 and Pb4 with measurement, so the known error doesn't cover it.", "The remaining notes are on the crystal's structure and ground state.", "Without spin–orbit coupling, the gap in r²SCAN+rVV10 of a halide of Tl or Pb is typically about 10% too narrow.", "With spin–orbit coupling a gap in r²SCAN+rVV10 is usually too narrow, so it needn't be nearer the real one than the gap without."], "caution": "The crystal's structure or ground state is in some doubt; see the notes after the results.", "structure": {"cell": {"a": 4.392, "c": 24.395}, "sites": [["Pb", "1a", 0, 0, 0], ["Pb", "1a", 0, 0, 0.226], ["Pb", "1b", "1/3", "2/3", 0.4839], ["Pb", "1b", "1/3", "2/3", 0.7421], ["Br", "1a", 0, 0, 0.4152], ["Br", "1a", 0, 0, 0.6733], ["Br", "1b", "1/3", "2/3", 0.9311], ["Br", "1c", "2/3", "1/3", 0.2948], ["Br", "1c", "2/3", "1/3", 0.5527], ["Br", "1c", "2/3", "1/3", 0.8107], ["Cl", "1b", "1/3", "2/3", 0.1671], ["Cl", "1c", "2/3", "1/3", 0.0588]], "relaxed_in": "r²SCAN+rVV10", "starting_structure": "a calculated one from the Open Quantum Materials Database"}, "values": {"sites": {"Pb1": {"Vzz_1e21_V_per_m2": 8.25, "asymmetry": 0.0}, "Pb2": {"Vzz_1e21_V_per_m2": 8.32, "asymmetry": 0.0}, "Pb3": {"Vzz_1e21_V_per_m2": 5.33, "asymmetry": 0.0}, "Pb4": {"Vzz_1e21_V_per_m2": 5.42, "asymmetry": 0.0}, "Br1": {"Vzz_1e21_V_per_m2": -1.38, "asymmetry": 0.0, "isotope": "79Br", "quadrupole_coupling_size_MHz": 10.3, "highest_NQR_line_MHz": 5.15}, "Br2": {"Vzz_1e21_V_per_m2": -1.61, "asymmetry": 0.0, "isotope": "79Br", "quadrupole_coupling_size_MHz": 12.0, "highest_NQR_line_MHz": 6.02}, "Br3": {"Vzz_1e21_V_per_m2": -2.08, "asymmetry": 0.0, "isotope": "79Br", "quadrupole_coupling_size_MHz": 15.5, "highest_NQR_line_MHz": 7.76}, "Br4": {"Vzz_1e21_V_per_m2": -2.31, "asymmetry": 0.0, "isotope": "79Br", "quadrupole_coupling_size_MHz": 17.3, "highest_NQR_line_MHz": 8.63}, "Br5": {"Vzz_1e21_V_per_m2": -1.64, "asymmetry": 0.0, "isotope": "79Br", "quadrupole_coupling_size_MHz": 12.2, "highest_NQR_line_MHz": 6.12}, "Br6": {"Vzz_1e21_V_per_m2": -1.61, "asymmetry": 0.0, "isotope": "79Br", "quadrupole_coupling_size_MHz": 12.0, "highest_NQR_line_MHz": 6.02}, "Cl1": {"Vzz_1e21_V_per_m2": -2.54, "asymmetry": 0.0, "Vzz_axis": "along c", "isotope": "35Cl", "quadrupole_coupling_size_MHz": 5.01, "highest_NQR_line_MHz": 2.51}, "Cl2": {"Vzz_1e21_V_per_m2": -2.56, "asymmetry": 0.0, "Vzz_axis": "along c", "isotope": "35Cl", "quadrupole_coupling_size_MHz": 5.06, "highest_NQR_line_MHz": 2.53}}}, "ground_state": {"method": "r²SCAN+rVV10", "program": "dft", "energy_above_hull_meV_per_atom": 64, "magnetic_order": "none"}, "notes_on_the_results": {"notes": ["By Löwdin's projections, Cl1's p orbital along the axis of Vzz holds 1.86 electrons, and the two across it 1.80 each on average; Cl2's p orbital along the axis of Vzz holds 1.86 electrons, and the two across it 1.80 each on average. These counts move charge from anions to cations, so they compare only between sites with like neighbours, and to about 0.03 electron. In our tests an imbalance of under 0.2 electron followed the gradient poorly.", "The remaining notes are on the crystal's structure and ground state.", "The crystal's relaxation moved far from the starting structure.", "Another structure of this formula, one from OQMD in space group C2/m, lies 27 meV per atom below the crystal."]}, "run_times": {"this_property": ["r²SCAN+rVV10 single point with electric field gradients (12 atoms, 144 k-points): 48 s on 4 vCPUs (Intel Xeon).", "r²SCAN+rVV10 single point (12 atoms, 144 k-points): 50 s on 4 vCPUs (Intel Xeon).", "Together these used 6.5 vCPU-minutes."]}}